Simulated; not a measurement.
{"molecule": "La(OAc)3", "what": "The cross section and rate for the ionisation of tris(acetato)lanthanum by electrons, with its polarisability, in the gas", "formula": "C6H9LaO6", "ligands": {"OAc": "acetato"}, "about": "Each species is calculated as one molecule in vacuum, in its lowest form found. Molecules are chosen to fill series, and some have never been made.", "series": ["The ions of M(OAc)3, in the gas", "The ions of LaX3, in the gas"], "method": {"structure": "The lowest form found of the neutral, a singlet, from starts that the learned potential OrbMol-v2 proposed. It was relaxed in ωB97X-D3(BJ), in PySCF.", "cross_section": "The binary-encounter-Bethe (BEB) model of Kim and Rudd (Phys. Rev. A 50, 3954), a formula with no fitted constant, on the binding and kinetic energies of Hartree–Fock orbitals from PySCF 2.15.1. Those are in def2-TZVP. The level with the largest share (100%) of the orbital that ωB97X-D3(BJ)'s ion lacks is moved to ωB97M-V's vertical ionisation energy, as is any that lies above that, and the others keep Hartree–Fock's energies, which are often too deep. The rates depend strongly on those levels, so they're rougher than the peak. It's the total over all the ions that a collision gives, but leaves out excitation followed by autoionisation. Orbitals of like energies are listed together. Atoms beyond Ne have that basis uncontracted, and SBKJC core potentials, after Huo and Kim (Chem. Phys. Lett. 319, 576). Ionisation from those cores is left out.", "on_G₀W₀'s_levels": "The same sum, on ωB97X-D3(BJ)'s orbitals in that basis, with their binding energies from PySCF's G₀W₀ (density-fitted, by analytic continuation), and with no level moved. Each estimates a band of the photoelectron spectrum, without spin–orbit coupling, though beyond about 20 eV a real band often breaks up into satellites. Levels that DFT puts deeper than 40 eV only keep DFT's energies, and are marked so. A level's make-up is Löwdin's, in the free atoms' orbitals.", "dipole_and_polarisability": "ωB97M-V without its VV10 term, in PySCF, with all electrons in x2c-TZVPPall and diffuse functions. The polarisability is the electronic part alone, from the dipole in small static fields."}, "checks_against_measurements": ["On 1 measured peak cross section of a transition metal's compound, BEB on Hartree–Fock's levels is off by 0.30 Å² (2.0%), but that is too few to judge. BEB on G₀W₀'s levels is off by 9.7%.", "The rates, and the cross sections away from the peak, aren't checked.", "On 23 measured first photoelectron bands of transition metals' compounds (mostly closed shells), G₀W₀ is off by a mean of 0.25 eV (2.6%) and at most 0.7 eV, which passes the limit of 5% that was set beforehand. Their deeper levels aren't checked.", "On 16 measured polarisabilities (of hydrides, halides, three metallocenes and OsO4), ωB97M-V is off by a mean of 0.31 Å³ (3.6%), which passes the limit of 6% that was set beforehand, as do its trends. It had no case like this one, so this counts as unchecked."], "doubts": ["Some of these results are doubtful; see the notes after them."], "vertical_ionisation_energy_eV": {"ωB97M-V": 10.51, "PBE0-D3(BJ)": 9.71, "r²SCAN-D4": 9.08, "B2GP-PLYP-D3(BJ)": 10.76}, "Hartree–Fock_orbitals_[binding_eV,kinetic_eV,electrons]": [[12.4, 61.0, 2], [12.5, 59.2, 6, "moved to the ionisation energy"], [12.5, 63.0, 4, "moved to the ionisation energy"], [13.0, 56.4, 2], [13.0, 63.8, 4], [14.9, 35.9, 6], [15.4, 34.0, 6], [17.3, 37.0, 6], [17.9, 56.1, 2], [18.1, 45.4, 6], [18.4, 54.9, 4], [20.6, 60.8, 6], [26.9, 36.0, 4], [27.5, 38.9, 2], [27.7, 26.3, 2], [28.3, 29.6, 4], [35.9, 76.2, 6], [39.1, 66.0, 6], [48.7, 17.2, 2], [307.8, 436.0, 12], [559.1, 794.4, 12]], "BEB_cross_section_Å²": {"12 eV": 0.578, "15 eV": 2.19, "20 eV": 6.54, "30 eV": 14.4, "50 eV": 22.2, "70 eV": 24.8, "100 eV": 25.2, "200 eV": 21.3, "500 eV": 13.1, "1000 eV": 8.08}, "its_peak": {"eV": 90, "Å²": 25.3}, "BEB_rate_coefficient_for_Maxwellian_electrons_m³_per_s": {"kT = 2 eV": {"value": 3.6e-16, "with_the_methods'_highest_and_lowest_ionisation_energies": [3.2e-16, 7.7e-16]}, "kT = 3 eV": {"value": 3.3e-15, "with_the_methods'_highest_and_lowest_ionisation_energies": [3e-15, 5.4e-15]}, "kT = 5 eV": {"value": 2.4e-14, "with_the_methods'_highest_and_lowest_ionisation_energies": [2.3e-14, 3.2e-14]}, "kT = 10 eV": {"value": 1.4e-13, "with_the_methods'_highest_and_lowest_ionisation_energies": [1.4e-13, 1.7e-13]}}, "on_G₀W₀'s_levels": {"G₀W₀_levels_[binding_eV,kinetic_eV,electrons,make-up]": [[10.7, 68.0, 2, "95% O 2p"], [11.1, 63.2, 10, "86% O 2p"], [11.4, 60.8, 6, "86% O 2p"], [13.8, 37.0, 6, "43% C 2p, 27% O 2p"], [14.5, 36.7, 6, "47% C 2p, 30% H 1s"], [15.9, 36.2, 2, "52% C 2p, 34% O 2p"], [16.0, 43.0, 8, "44% C 2p, 38% O 2p"], [16.0, 54.2, 2, "53% O 2p, 21% C 2p"], [16.1, 45.0, 2, "41% O 2p, 40% C 2p"], [16.4, 53.8, 4, "55% O 2p, 20% C 2p"], [18.2, 59.9, 6, "37% O 2p"], [24.0, 39.8, 6, "45% C 2s, 24% H 1s"], [25.7, 27.6, 6, "86% La 5p"], [30.2, 76.9, 6, "66% O 2s, 27% C 2p"], [33.2, 65.6, 6, "52% O 2s, 25% C 2s"], [44.0, 17.3, 2, "96% La 5s", "DFT's"], [281.6, 435.5, 12, "99% C 1s", "DFT's"], [522.7, 793.8, 12, "100% O 1s", "DFT's"]], "BEB_cross_section_Å²": {"12 eV": 0.498, "15 eV": 2.59, "20 eV": 8.04, "30 eV": 16.8, "50 eV": 25.3, "70 eV": 27.9, "100 eV": 28.1, "200 eV": 23.5, "500 eV": 14.3, "1000 eV": 8.83}, "its_peak": {"eV": 86, "Å²": 28.3}, "BEB_rate_coefficient_for_Maxwellian_electrons_m³_per_s": {"kT = 2 eV": 3.9e-16, "kT = 3 eV": 3.8e-15, "kT = 5 eV": 2.8e-14, "kT = 10 eV": 1.7e-13}, "agreement": "Its first level, at 10.66 eV, is 1% above ωB97M-V's vertical ionisation energy. Its peak is 12% above that on Hartree–Fock's levels, and its rate at kT = 3 eV is 15% above theirs."}, "in_ωB97M-V": {"dipole_moment_D": 0.12, "mean_polarisability_Å³": 18.8}, "atoms_in_ωB97X-D3(BJ)_Å": "La 0.000 0.000 0.000; O 1.327 -1.042 -1.794; C 1.832 0.067 -2.160; C 2.827 0.100 -3.290; O 1.523 1.146 -1.559; H 2.636 -0.720 -3.994; H 3.832 -0.041 -2.861; H 2.804 1.074 -3.796; O 0.631 -1.377 1.941; C 0.940 -0.364 2.648; C 1.407 -0.559 4.067; O 0.828 0.812 2.174; H 0.517 -0.589 4.715; H 1.936 -1.515 4.168; H 2.037 0.282 4.384; O -2.253 -0.850 -0.512; C -2.772 0.313 -0.495; C -4.251 0.472 -0.733; O -2.055 1.336 -0.252; H -4.481 1.486 -1.082; H -4.769 0.304 0.225; H -4.606 -0.285 -1.445", "notes_on_the_results": {"doubts": ["In B2GP-PLYP-D3(BJ), La(OAc)3⁺ at the neutral's structure slid away from the electronic state that it started in."]}, "run_times": ["ωB97X-D3(BJ) relaxations of a neutral species, with its vibrations, and its single points in four functionals and with spin–orbit coupling, and its ions at that structure, its Hartree–Fock orbitals and its dipole in small fields, in PySCF (22 atoms): 1,781 s on 16 vCPUs (AMD EPYC).", "ωB97X-D3(BJ) single points of a neutral and its cation, with the neutral's Hartree–Fock orbitals and G0W0 levels, in PySCF (22 atoms): 285 s on 16 vCPUs (AMD EPYC)."]}